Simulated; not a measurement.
{"material": "Sb on CdS(0001)", "family": "semiconductors under one contact", "design": {"semiconductor": "CdS", "face": "(0001)", "contact": "Sb"}, "name": "Sb on CdS(0001)", "semiconductor": "CdS", "semiconductor_face": "(0001)", "contact": "Sb", "contact_structure": "arsenic type", "contact_space_group": "R-3m", "spin": "none, so any magnetic order is left out", "terminating_element": null, "segregated_element": null, "method": "Periodic cells of alternating semiconductor and contact, each with two interfaces and its own orientation of the contact, which takes the strain. The learned potential PET-MAD chose each cell's endings and arrangement. Our DFT code then relaxed all but the semiconductor's middle in r²SCAN (PAW, 480 eV). A barrier joins r²SCAN's Fermi level to the bulk's HSE06 band edges through the electrostatic potential in that middle, with spin–orbit coupling in the valence edge. It is the named face's, and the interface energy is the mean of that face's and the opposite one's. The interface energy is against the bulk semiconductor and the strained contact, whose strain energy is the learned potential's, at the chemical potentials given, and against the pure element for any added atoms. A relaxation has settled once its forces are under 0.12 eV/Å and the next step promises under 0.03 eV, or once they are under 0.35 eV/Å and two steps have gained under 0.03 eV.", "check_against_measurements": {"summary": "The calculated electron barriers were compared with 84 published values, for cleanly laid metals and a few silicides on 16 semiconductors, and their difference between two semiconductors under one contact was 0.42 eV off (root mean square), or 0.38 eV without two partly finished cases. Diamond, SiC, GaN and ZnO were then set aside, as their barriers had been 0.6 to 1.2 eV off in separate checks of changing the contact, and on the other eleven it was 0.30 eV off, against 0.58 eV for predicting none, with barriers that were 0.16 eV too low on average, and nearly 0.4 eV on ZnS, ZnTe and CdTe. The difference between two contacts on one III–V crystal was worse than predicting none, and so was that between two nitrides or other such compounds on Si or Ge. On Ge, counting a later comparison, six of the seven contacts that were calculated under 0.35 eV measure 0.49 to 0.60. The ordered alloys, InAs, GaSb, AlSb, AlP, BP, BAs, BeTe, CdSe, the polar faces of CdS, compound contacts on any of these but Si and Ge, hole barriers, interface energies and the effect of changing the face are unchecked.", "properties": {"electron barrier": {"bar": "missed, with an error in a change of 0.42 eV, against a bar of 0.40 and 1.50 for predicting no change, once two partly finished cases are counted", "least_change_taken_as_resolved": "0.45 eV"}}, "failed": {"a barrier's change between two contacts on one III–V crystal": "an error in a change of 0.22 eV, against a bar of 0.40 and 0.17 for predicting no change", "a barrier's change between two nitrides or other such compounds on Si or Ge": "an error in a change of 0.36 eV, against a bar of 0.40 and 0.26 for predicting no change"}}, "notes": ["with one cell, the barrier is that of the arrangement found, and another search could give a different one", "on this polar face the barrier is rough, as the potential's slope in the semiconductor's middle is followed in a straight line to the face", "every interface is clean and at 0 K; the search lets the outer 3 to 4 Å of each crystal mix, which for a reactive metal can take up most or all of the contact, as that may be only 11 Å thick", "the search is short and can miss the lowest arrangement, and the barriers have no image lowering or band bending", "the k-mesh is shifted to leave out the zone's centre, so states at a band's very edge aren't sampled; a negative barrier means that the Fermi level lies in the band, and its size is rough", "VASP supplied the band edges' small steps from the k-mesh to the true extrema, and the spin–orbit shift", "the search could add or remove outer atoms, so the element that meets the contact needn't be the one that usually ends this face"], "caution": "Some of these results are doubtful; see the notes after them.", "electron_barrier_eV": -0.52, "hole_barrier_eV": 2.68, "hse06_band_gap_eV": 2.16, "interface_energy_J_per_m2": 0.53, "values_are": "means over the cells", "cells_without_a_result": 0, "barrier_standard_error_eV": 0.14, "barrier_standard_error_is": "from the 0.14 eV by which such a contact's cells usually scatter", "chemical_potentials_against_the_elements_eV": {"Cd": -0.81, "S": -0.81, "Sb": 0.0}, "cells": [{"contact_face": "(0001)", "contact_strains_percent": [-3.9, -3.9], "area_angstrom2": 45.2, "formula": "Cd24S24Sb24", "electron_barrier_eV": -0.52, "hole_barrier_eV": 2.68, "interface_energy_J_per_m2": 0.53, "rough_electron_barrier_at_the_opposite_face_eV": 1.57, "k_mesh": [4, 4, 1], "largest_force_eV_per_angstrom": 0.053, "relaxation_settled": true, "thickest_mixed_layer_angstrom": 0.0, "contact_atoms": 24, "contact_atoms_over_3.6_angstrom_from_the_semiconductors": 18, "structure_from_the_learned_potential": {"lattice_angstrom": [[0.0, 7.223, 0.0], [-6.256, -3.612, 0.0], [-1.972, 1.208, 43.86]], "species": ["Sb", "Sb", "Sb", "Sb", "Sb", "Sb", "S", "S", "S", "Cd", "Cd", "Cd", "S", "S", "S", "Cd", "Cd", "Cd", "S", "S", "S", "Cd", "Cd", "Cd", "S", "S", "S", "Cd", "Cd", "Cd", "S", "S", "S", "Cd", "Cd", "Cd", "S", "S", "S", "Cd", "Cd", "Cd", "S", "S", "S", "Cd", "Cd", "Cd", "S", "S", "S", "Cd", "Cd", "Cd", "Sb", "Sb", "Sb", "Sb", "Sb", "Sb", "Sb", "Sb", "Sb", "Sb", "Sb", "Sb", "Sb", "Sb", "Sb", "Sb", "Sb", "Sb"], "cartesian_positions_angstrom": [[-4.261, 4.768, -16.366], [-0.091, 4.774, -16.366], [-2.181, 1.159, -16.366], [-4.271, -0.05, -14.781], [-0.101, 7.179, -14.781], [-2.181, 3.564, -14.78], [-2.098, 6.018, -12.335], [-0.013, 2.406, -12.335], [-4.183, 2.406, -12.335], [-4.182, -0.001, -11.434], [-0.012, 7.223, -11.434], [-2.097, 3.611, -11.434], [-4.174, 0.004, -8.866], [-2.089, 3.616, -8.866], [-0.003, 0.004, -8.866], [-2.089, -1.2, -8.072], [-0.004, 2.412, -8.072], [-4.174, 2.412, -8.072], [-6.256, -1.204, -5.5], [-2.085, 6.019, -5.5], [-4.17, 2.408, -5.5], [-4.17, 0.0, -4.666], [0.0, 0.0, -4.666], [-2.085, 3.612, -4.666], [-4.17, 0.0, -2.112], [0.0, 0.0, -2.112], [-2.085, 3.612, -2.112], [-6.256, -1.204, -1.277], [-2.085, 6.019, -1.277], [-4.17, 2.408, -1.277], [-6.256, -1.204, 1.277], [-2.085, 6.019, 1.277], [-4.17, 2.408, 1.277], [-4.17, 0.0, 2.112], [0.0, 0.0, 2.112], [-2.085, 3.612, 2.112], [-4.17, 0.0, 4.666], [0.0, 0.0, 4.666], [-2.085, 3.612, 4.666], [-6.256, -1.204, 5.5], [-2.085, 6.019, 5.5], [-4.17, 2.408, 5.5], [-2.076, 6.014, 8.081], [-6.246, -1.21, 8.081], [-4.161, 2.402, 8.081], [-6.247, 3.606, 8.831], [-4.162, -0.006, 8.831], [-2.077, 3.606, 8.831], [-4.154, -0.01, 11.44], [-6.24, 3.601, 11.44], [-2.069, 3.601, 11.44], [-4.156, 2.399, 12.221], [-2.071, 6.01, 12.222], [-6.241, -1.213, 12.222], [-4.135, 2.378, 15.142], [-2.049, 5.99, 15.142], [-6.22, -1.234, 15.142], [-2.047, 1.175, 16.722], [-4.131, 4.787, 16.722], [-6.217, 1.175, 16.722], [-4.131, -0.028, 19.187], [-6.217, 3.583, 19.187], [-2.046, 3.582, 19.187], [-2.047, 5.991, 20.789], [-4.132, 2.38, 20.789], [-6.217, -1.232, 20.789], [-6.221, 1.169, 23.362], [-2.051, 1.169, 23.362], [-4.136, 4.781, 23.362], [-4.137, -0.034, 24.958], [-6.222, 3.578, 24.957], [-2.052, 3.578, 24.959]]}, "structure_relaxed_in_r2scan": {"lattice_angstrom": [[0.0, 7.223, 0.0], [-6.256, -3.612, 0.0], [-2.067, 1.253, 43.906]], "species": ["Sb", "Sb", "Sb", "Sb", "Sb", "Sb", "S", "S", "S", "Cd", "Cd", "Cd", "S", "S", "S", "Cd", "Cd", "Cd", "S", "S", "S", "Cd", "Cd", "Cd", "S", "S", "S", "Cd", "Cd", "Cd", "S", "S", "S", "Cd", "Cd", "Cd", "S", "S", "S", "Cd", "Cd", "Cd", "S", "S", "S", "Cd", "Cd", "Cd", "S", "S", "S", "Cd", "Cd", "Cd", "Sb", "Sb", "Sb", "Sb", "Sb", "Sb", "Sb", "Sb", "Sb", "Sb", "Sb", "Sb", "Sb", "Sb", "Sb", "Sb", "Sb", "Sb"], "cartesian_positions_angstrom": [[-4.241, 4.777, -16.418], [-0.071, 4.781, -16.419], [-2.159, 1.167, -16.419], [-4.23, -0.045, -14.842], [-0.059, 7.182, -14.842], [-2.142, 3.568, -14.841], [-2.126, 6.019, -12.309], [-0.041, 2.407, -12.308], [-4.211, 2.407, -12.31], [-4.205, -0.002, -11.42], [-0.034, 7.222, -11.42], [-2.12, 3.61, -11.42], [-4.182, 0.002, -8.852], [-2.096, 3.614, -8.852], [-0.011, 0.002, -8.852], [-2.096, -1.201, -8.076], [-0.011, 2.41, -8.076], [-4.182, 2.41, -8.076], [-6.256, -1.204, -5.5], [-2.085, 6.019, -5.5], [-4.17, 2.408, -5.5], [-4.17, 0.0, -4.666], [0.0, 0.0, -4.666], [-2.085, 3.612, -4.666], [-4.17, 0.0, -2.112], [0.0, 0.0, -2.112], [-2.085, 3.612, -2.112], [-6.256, -1.204, -1.277], [-2.085, 6.019, -1.277], [-4.17, 2.408, -1.277], [-6.256, -1.204, 1.277], [-2.085, 6.019, 1.277], [-4.17, 2.408, 1.277], [-4.17, 0.0, 2.112], [0.0, 0.0, 2.112], [-2.085, 3.612, 2.112], [-4.17, 0.0, 4.666], [0.0, 0.0, 4.666], [-2.085, 3.612, 4.666], [-6.256, -1.204, 5.5], [-2.085, 6.019, 5.5], [-4.17, 2.408, 5.5], [-2.074, 6.012, 8.064], [-6.244, -1.211, 8.064], [-4.159, 2.401, 8.064], [-6.243, 3.604, 8.862], [-4.158, -0.008, 8.862], [-2.073, 3.604, 8.862], [-4.148, -0.014, 11.435], [-6.234, 3.597, 11.435], [-2.063, 3.597, 11.435], [-4.149, 2.394, 12.254], [-2.064, 6.005, 12.254], [-6.234, -1.218, 12.254], [-4.118, 2.37, 15.145], [-2.033, 5.982, 15.145], [-6.204, -1.241, 15.145], [-2.035, 1.168, 16.712], [-4.12, 4.779, 16.712], [-6.205, 1.168, 16.712], [-4.14, -0.025, 19.2], [-6.225, 3.587, 19.2], [-2.055, 3.586, 19.201], [-2.06, 5.997, 20.797], [-4.145, 2.386, 20.798], [-6.23, -1.226, 20.797], [-6.228, 1.175, 23.358], [-2.058, 1.176, 23.358], [-4.143, 4.787, 23.359], [-4.133, -0.034, 24.949], [-6.219, 3.578, 24.948], [-2.048, 3.577, 24.95]]}}], "notes_on_the_results": {"notes": ["at electron barriers under 0.18 eV the Fermi level is inside r²SCAN's own conduction band, whose electrons may hold the barrier up", "the calculated gap is 0.2 to 0.4 eV narrower than the measured one"]}, "run_times": ["structure search with the learned potential PET-MAD (72 atoms): 275 s on 16 vCPUs (AMD EPYC).", "r²SCAN relaxation in our DFT code (72 atoms): 55 s on 16 vCPUs (AMD EPYC).", "r²SCAN single point in our DFT code (72 atoms): 176 s on 16 vCPUs (AMD EPYC)."]}